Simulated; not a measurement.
{"material": "amorphous Si₄O₅N₂", "defect": "interstitial Cu", "method": "These results are calculated by density functional theory, in the hybrid HSE06 unless a key names another functional. The film is modelled by 6 periodic cells, with no surface, which were chosen from 32 for a low energy, a wide gap and few dangling bonds. First learned NEP potentials quenched them from the melt at about 4 K/ps and a chosen density, with springs against gas molecules, and the learned PET-MAD-S 1.6 annealed those. r²SCAN then aged each by keeping whichever of over 100 local disturbances lowered it, and r²SCAN+rVV10 relaxed it to zero stress. Plain r²SCAN then relaxed its atoms once more. Each site is a random hollow of a cell. The film only relaxes about the defect, and isn't melted or annealed with it, so an impurity that was there during growth may be bonded otherwise. The search can move the defect by a bond or more, and to another place at each charge. Our plane-wave PAW DFT code relaxed each charge at fixed volume and spin, first in r²SCAN (500 eV) from distorted starts and from the neighbouring charges' structures, and then in HSE06 (450 eV) from the best of those, at the k-point (¼, ¼, ¼), with Γ too for the band edges. Spin–orbit coupling and zero-point motion are left out. Charged cells have Kumagai and Oba's correction, and vertical levels that of Gake et al., both in our own code, with the film's dielectric constants from perturbation theory in r²SCAN, at Γ in one to three of its cells.", "known_error": "In our tests, mostly on vacancies, H and main-group guests in oxides and nitrides, a site's thermodynamic level in HSE06 moved by 0.05 eV in VASP at the same structures (root mean square), by 0.2 in a cell four times as large, and by 0.2 with 60% more starts, which moved a mean of six sites by 0.1. Most hardly moved, and a few by 1 eV or more. Those starts moved HSE06's vertical levels by 0.4 eV, and formation energies in both HSE06 and r²SCAN by 0.2, apart from two sites in Si₃N₄. Where we compared them, HSE06's gaps of such cells lay from about 1.5 eV under measured ones (SiO₂ and AlN) to about 1 over (Nb₂O₅), so whether a level near an edge is in a real film's gap isn't settled.", "check_against_measurements": "We found no measured level of an identified defect in an amorphous nitride. In HSE06, eleven vertical levels in amorphous oxides were 0.9 eV from measured absorption, photoemission and detrapping energies (root mean square), which misses our bar of 0.6, though an absorption also has the attraction that these leave out. The error in a change was 1.2 eV, against 2.1 for predicting none. HSE06's thermodynamic levels in two silicate glasses failed against redox potentials in melts: under 80% of pairs were in order, and changes were worse than predicting none. A melt compensates each charge and these cells don't, and the errors follow the defect's charge, by about 1 eV for each unit.", "warnings": ["Some of these results are doubtful; see the notes after them."], "definitions": "A level is the Fermi level at which two relaxed charges are equal in energy, whatever barrier lies between them. A vertical level keeps the atoms of its first charge, and has no attraction between electron and hole. Each method's edges are its own highest filled and lowest empty levels of the same cell with nothing added. They can be tail states, and they and the film's own traps can lie on the miscoordinated atoms that a fast quench leaves. U is the level at which a charge gains an electron less that at which it loses one. It is given only at sites where every carrier is on or beside the defect, and the spin on the Cu changes in both steps with no bond between anions made or broken, so its mean needn't be the difference of the mean levels. A carrier counts as spread if under about half of it lies in a sphere of 15 atoms' volume. So small a cell can't hold a shallow, hydrogen-like state. A state with no unpaired electron is spin-restricted. Each method has its own state of each charge, which is the lowest that it found, except that one with a spread carrier has to be 0.7 eV lower to count, and one with a carrier trapped elsewhere 0.5 eV. Charges that weren't tried can be lower, as the film itself can trap further carriers. A bond is any contact within 0.45 Å of the covalent radii's sum that no third atom bridges at over 80°. Formation energies have the Fermi level at the method's own valence edge, and exchange atoms with fcc Cu. They leave out what the glass itself gained, where undoing the defect shows a gain. If the Cu held all the change, its formal valence would be the charge. An atom's spin or share is that in its Voronoi cell.", "charges_tried": ["+2", "+1", "0", "−1"], "charges_left_out_as_too_large_for_the_cell": ["+3"], "site": "4 of 6", "place_angstrom": [3.0, 7.88, 7.58], "the_host_cells_atoms_by_number_of_bonds_in_r2scan": {"N": {"3": 20}, "O": {"2": 50}, "Si": {"4": 40}}, "structure_before_relaxing_made_from_the_r2scan_host": {"lattice_angstrom": [[11.634, 0.081, 0.13], [0.072, 10.887, 0.218], [0.131, 0.229, 11.407]], "positions_angstrom": {"N1": [5.5, 7.4, 11.11], "N2": [5.78, 10.94, 4.86], "N3": [0.69, 7.97, 0.64], "N4": [2.12, 9.98, 9.23], "N5": [9.8, 7.62, 12.07], "N6": [10.91, 5.09, 2.33], "N7": [3.94, 0.5, 9.6], "N8": [4.57, 8.75, 9.26], "N9": [9.28, 4.69, 0.34], "N10": [4.95, 4.87, 10.03], "N11": [6.13, 4.45, 7.3], "N12": [11.59, 7.49, 3.46], "N13": [0.51, 0.34, 4.69], "N14": [11.84, 6.14, 11.01], "N15": [1.89, 5.86, 1.93], "N16": [-0.2, 3.01, 0.3], "N17": [7.74, 4.02, 9.64], "N18": [2.92, 6.78, 10.64], "N19": [6.68, 0.52, 10.71], "N20": [10.61, 3.16, 5.19], "O21": [3.92, 6.02, 3.93], "O22": [7.98, 4.08, 4.97], "O23": [8.92, 4.46, 7.3], "O24": [6.73, 4.95, 0.52], "O25": [9.63, 2.28, 8.35], "O26": [8.79, 9.92, 0.2], "O27": [10.57, 6.12, 5.68], "O28": [1.85, 9.17, 4.85], "O29": [2.54, 2.8, 7.56], "O30": [9.46, 2.97, 2.76], "O31": [3.2, 11.35, 3.69], "O32": [6.92, 0.56, 2.13], "O33": [2.06, 4.56, 9.42], "O34": [8.93, 7.74, 4.4], "O35": [6.54, 7.03, 8.44], "O36": [5.43, 2.13, 3.46], "O37": [8.08, 1.61, 4.38], "O38": [3.67, 5.8, 7.96], "O39": [4.35, 5.2, 1.32], "O40": [0.36, 2.37, 2.86], "O41": [11.3, 8.68, 9.73], "O42": [5.16, 6.63, 6.15], "O43": [5.59, 2.44, 9.02], "O44": [0.9, 9.08, 7.18], "O45": [1.57, 0.88, 11.17], "O46": [10.46, 4.46, 9.43], "O47": [3.73, 4.32, 5.83], "O48": [0.88, 5.04, 4.41], "O49": [5.04, 1.81, 0.3], "O50": [1.63, 2.74, 5.1], "O51": [3.3, 9.46, 11.58], "O52": [7.85, 8.63, 2.26], "O53": [4.09, 7.69, 2.33], "O54": [0.49, 4.34, 7.08], "O55": [3.92, 1.74, 5.64], "O56": [10.64, 1.11, 10.55], "O57": [4.25, 10.2, 7.05], "O58": [8.82, 10.91, 9.17], "O59": [4.41, 8.71, 4.84], "O60": [7.68, 6.39, 6.2], "O61": [1.29, 9.88, 2.48], "O62": [11.31, 11.01, 8.44], "O63": [7.36, 8.97, 9.81], "O64": [6.49, 8.84, 6.5], "O65": [10.79, 8.93, 5.56], "O66": [0.68, 2.49, 9.22], "O67": [7.64, 2.49, 0.63], "O68": [10.43, 9.51, 2.14], "O69": [8.31, 6.04, 2.57], "O70": [6.32, 7.25, 3.83], "Si71": [7.95, 4.17, 11.35], "Si72": [6.58, 1.28, 0.72], "Si73": [6.5, 7.27, 6.83], "Si74": [11.42, 4.7, 5.72], "Si75": [4.72, 7.48, 3.86], "Si76": [5.26, 1.36, 10.18], "Si77": [3.51, 6.12, 2.35], "Si78": [9.15, 8.89, 1.35], "Si79": [1.83, 10.48, 3.87], "Si80": [2.94, 2.93, 6.01], "Si81": [4.4, 1.12, 4.25], "Si82": [6.09, 8.05, 9.62], "Si83": [3.78, 10.1, 8.61], "Si84": [0.57, 9.61, 8.66], "Si85": [5.26, 9.67, 5.84], "Si86": [7.92, 10.36, 10.37], "Si87": [3.96, 8.17, 10.79], "Si88": [9.54, 5.86, 1.53], "Si89": [7.63, 4.78, 6.4], "Si90": [11.87, 8.76, 2.27], "Si91": [5.44, 5.73, 11.47], "Si92": [0.53, 9.64, 5.71], "Si93": [7.81, 7.39, 3.3], "Si94": [6.11, 3.98, 9.0], "Si95": [10.92, 4.71, 10.96], "Si96": [0.54, 5.82, 3.02], "Si97": [-0.7, 3.27, 1.98], "Si98": [10.08, 0.9, 9.03], "Si99": [10.47, 7.53, 4.8], "Si100": [3.39, 5.48, 9.53], "Si101": [2.67, 10.72, 10.69], "Si102": [0.36, 1.9, 10.71], "Si103": [11.21, 7.77, 11.09], "Si104": [0.3, 2.05, 4.48], "Si105": [6.72, 1.08, 3.67], "Si106": [1.36, 3.61, 8.29], "Si107": [9.04, 2.97, 4.35], "Si108": [9.17, 3.78, 8.72], "Si109": [1.47, 6.44, 0.34], "Si110": [4.63, 5.24, 6.79], "Cu111": [3.0, 7.88, 7.58]}}, "gap_in_hse06_ev": 5.61, "gap_in_r2scan_ev": 4.63, "levels": [{"charges": "+2/+1", "above_valence_edge_in_hse06_ev": -0.33, "below_conduction_edge_in_hse06_ev": 5.94, "above_valence_edge_in_r2scan_ev": -0.68, "notes_on_hse06": ["Here it lies below the valence edge, so charge +2 is at best metastable."]}, {"charges": "+1/0", "above_valence_edge_in_hse06_ev": 4.22, "below_conduction_edge_in_hse06_ev": 1.38, "above_valence_edge_in_r2scan_ev": 3.35}, {"charges": "0/−1", "above_valence_edge_in_hse06_ev": 3.36, "below_conduction_edge_in_hse06_ev": 2.25, "above_valence_edge_in_r2scan_ev": 2.59}, {"charges": "+1/−1", "above_valence_edge_in_hse06_ev": 3.79, "below_conduction_edge_in_hse06_ev": 1.81, "above_valence_edge_in_r2scan_ev": 2.97}], "vertical_levels": [{"from_charge": "+2", "to_charge": "+1", "above_valence_edge_in_hse06_ev": 1.21, "below_conduction_edge_in_hse06_ev": 4.4}, {"from_charge": "0", "to_charge": "+1", "above_valence_edge_in_hse06_ev": 1.92, "below_conduction_edge_in_hse06_ev": 3.69}, {"from_charge": "0", "to_charge": "−1", "above_valence_edge_in_hse06_ev": 5.24, "below_conduction_edge_in_hse06_ev": 0.37}, {"from_charge": "−1", "to_charge": "0", "above_valence_edge_in_hse06_ev": 1.81, "below_conduction_edge_in_hse06_ev": 3.8}], "u_by_charge_in_hse06_ev": {"+1": 4.56, "0": -0.86}, "states_in_hse06": [{"charge": "+2", "unpaired_electrons": 1, "carriers": "on or beside the defect", "formation_energy_in_r2scan_ev": 0.92, "correction_included_in_hse06_ev": 1.75, "bonds_of_the_added_Cu": "O at 1.88, O at 1.94, O at 1.97, O at 2.11 Å", "atoms_with_most_spin": [{"atom": "Cu111", "spin": 0.75}], "other_minima": [{"uncorrected_energy_over_this_in_hse06_ev": 0.14, "unpaired_electrons": 1}], "unpaired_electrons_tried_in_either_method": [1], "starts": {"HSE06": 2, "r²SCAN": 13}, "largest_force_ev_per_angstrom": 0.035, "relaxed_positions_of_atoms_that_moved_over_0.15_angstrom": {"O44": [1.12, 9.12, 7.09], "O56": [10.76, 0.97, 10.44], "O59": [4.33, 8.65, 5.0], "O62": [11.31, 10.89, 8.27], "O70": [6.34, 7.39, 3.89], "Si92": [0.39, 9.76, 5.7], "Cu111": [2.84, 8.7, 6.22]}}, {"charge": "+1", "unpaired_electrons": 0, "carriers": "on or beside the defect", "lowest_of_the_charges_tried_at_fermi_levels": "below 3.79 eV", "formation_energy_in_r2scan_ev": 0.23, "correction_included_in_hse06_ev": 0.52, "bonds_of_the_added_Cu": "O at 2.00, O at 2.01 Å", "other_minima": [{"uncorrected_energy_over_this_in_hse06_ev": 0.15, "unpaired_electrons": 0}], "unpaired_electrons_tried_in_either_method": [0, 2], "starts": {"HSE06": 3, "r²SCAN": 17}, "largest_force_ev_per_angstrom": 0.01, "relaxed_positions_of_atoms_that_moved_over_0.15_angstrom": {"O38": [3.61, 6.02, 7.95], "O44": [1.03, 8.96, 7.22], "O47": [3.63, 4.39, 5.93], "O56": [10.73, 1.01, 10.47], "O62": [11.31, 10.92, 8.32], "Cu111": [2.42, 7.53, 7.37]}}, {"charge": "0", "unpaired_electrons": 1, "carriers": "on or beside the defect", "formation_energy_in_r2scan_ev": 3.59, "bonds_of_the_added_Cu": "O at 2.16, O at 2.22, O at 2.28, Si at 2.39 Å", "atoms_with_most_spin": [{"atom": "Cu111", "spin": 0.34}, {"atom": "Si83", "spin": 0.25, "from_the_added_atom_angstrom": 2.4, "bonds": "O at 1.72, N at 1.73, N at 1.83, N at 1.92, Cu at 2.39 Å"}, {"atom": "O57", "spin": 0.12, "from_the_added_atom_angstrom": 2.7, "bonds": "Si at 1.62, Si at 1.72 Å"}], "other_minima": [{"uncorrected_energy_over_this_in_hse06_ev": 0.05, "unpaired_electrons": 1}], "unpaired_electrons_tried_in_either_method": [1], "starts": {"HSE06": 2, "r²SCAN": 16}, "largest_force_ev_per_angstrom": 0.021, "relaxed_positions_of_atoms_that_moved_over_0.15_angstrom": {"O53": [4.09, 7.79, 2.45], "O57": [4.87, 10.41, 7.21], "O59": [4.47, 8.75, 5.02], "O64": [6.74, 8.78, 6.36], "Si83": [3.76, 10.04, 8.47], "Si85": [5.52, 9.74, 5.89], "Cu111": [2.92, 8.68, 6.69]}}, {"charge": "−1", "unpaired_electrons": 0, "carriers": "on or beside the defect", "lowest_of_the_charges_tried_at_fermi_levels": "above 3.79 eV", "formation_energy_in_r2scan_ev": 6.17, "correction_included_in_hse06_ev": 0.1, "bonds_of_the_added_Cu": "O at 2.14, Si at 2.19 Å", "other_minima": [{"uncorrected_energy_over_this_in_hse06_ev": 0.15, "unpaired_electrons": 0}], "unpaired_electrons_tried_in_either_method": [0], "starts": {"HSE06": 2, "r²SCAN": 26}, "largest_force_ev_per_angstrom": 0.019, "relaxed_positions_of_atoms_that_moved_over_0.15_angstrom": {"N7": [3.63, 1.02, 10.21], "N19": [6.51, 0.52, 10.94], "O25": [9.56, 2.34, 8.22], "O28": [1.77, 9.24, 4.97], "O32": [7.03, 0.68, 2.24], "O38": [3.64, 5.57, 7.92], "O43": [5.64, 2.42, 9.18], "O44": [0.46, 9.26, 7.2], "O45": [1.12, 0.57, 11.05], "O47": [3.84, 4.19, 5.79], "O49": [5.25, 2.14, 0.51], "O51": [3.17, 9.42, 11.5], "O56": [10.3, 1.44, 10.59], "O57": [4.22, 10.05, 6.96], "O58": [8.55, 11.12, 9.24], "O62": [11.15, 11.08, 8.72], "O65": [10.69, 9.01, 5.38], "O67": [7.84, 2.48, 0.61], "Si72": [6.67, 1.38, 0.82], "Si76": [5.11, 1.52, 10.48], "Si83": [3.31, 9.18, 8.09], "Si84": [0.46, 9.7, 8.74], "Si86": [7.74, 10.43, 10.46], "Si92": [0.38, 9.74, 5.69], "Si98": [9.85, 1.02, 9.09], "Si102": [0.21, 1.86, 10.7], "Si110": [4.71, 5.1, 6.78], "Cu111": [2.59, 7.3, 7.22]}}], "notes_on_the_results": {"warnings": ["HSE06 often shares a hole between two O in silica, as at five of our six sites of Al there, where spin resonance finds it on one."]}}